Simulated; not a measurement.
{"formula": "La2Au6Zn", "space_group": "P-3m1", "property": "orbital make-up of the electronic states", "method": {"name": "r²SCAN, with Löwdin's projections of the states", "program": "our DFT code", "known_error": "In our tests on 61 crystals, our DFT code and VASP agreed within 0.05 eV on a centre and 1 point on a share nine times in ten, but another choice of orbitals often changes a share by 10 to 60% of itself, and typically moves a centre by 0.1 eV, or by 0.3 for an early metal's d and 0.7 for a metal's p."}, "notes": ["Our DFT code projects the states on free atoms' orbitals, made orthogonal by Löwdin's method, and our own script averages over energy, so counts and shares are approximate.", "A shell's centre is the mean energy of the middle 80% of its filled states, over all its element's atoms, and its marks are the means around their 10% and 90% points. Its count includes its share of the bonds, so a formally empty shell has one too.", "In our tests against measurement (in arXiv:1505.05245 and arXiv:2007.11150), r²SCAN put the d states of Zn and Cd 1.6 to 3.2 eV too high.", "Energies are from the Fermi level, and states are counted down to −12 eV, or −17 for La 5d and Zn 3d. A shell may have gaps between its marks, so its centre is a mean and needn't be a level. Weight in a distant band can pull a mark far out, and the centre too.", "Densities of states are of both spins, and are converged to about 5%, except beside narrow peaks and in dips. Those at the Fermi level are averaged over about 0.1 eV, so beside a steep edge they take in its tail.", "The d shell of La is wide enough to take in part of the neighbours' states, so its weight in the filled states and at the Fermi level can be too high.", "The f shell of La is empty in the free atom, so its count is mixed in from other states, and its weight in the filled states and at the Fermi level depends much on the projection.", "These states are calculated without spin–orbit coupling, which would split Au 5d."], "caution": "Some of these results are doubtful; see the notes after them.", "values": {"filled_shells": {"La 5d": {"electrons_per_atom": 2.2, "centre_eV": -3.15, "lower_mark_eV": -6.2, "upper_mark_eV": -0.4}, "La 4f": {"electrons_per_atom": 0.2, "centre_eV": -2.63, "lower_mark_eV": -5.6, "upper_mark_eV": -0.2}, "Au 5d": {"electrons_per_atom": 9.7, "centre_eV": -4.6, "lower_mark_eV": -5.9, "upper_mark_eV": -3.3}, "Zn 3d": {"electrons_per_atom": 10.0, "centre_eV": -7.48, "lower_mark_eV": -7.6, "upper_mark_eV": -6.5}}, "states_at_the_fermi_level_per_eV_per_atom": 0.42, "mean_states_per_eV_per_atom_in_ranges_from_the_fermi_level": {"−1.5 to 0 eV": 0.38, "−0.3 to 0 eV": 0.39, "0 to 0.3 eV": 0.44, "0 to 1.5 eV": 0.63}, "shares_at_the_fermi_level_percent": {"La 5d": 40, "Au 5d": 9, "La 4f": 5, "the rest": 45}, "states_at_the_fermi_level_per_eV_per_atom_of_its_element": {"La 5d": 0.76, "La 4f": 0.1, "Au 5d": 0.058, "Zn 3d": 0.007}}, "structure": {"cell": {"a": 6.36, "c": 5.563}, "sites": [["La", "2d", "1/3", "2/3", 0.1766], ["Au", "6i", 0.1793, 0.8207, 0.6907], ["Zn", "1a", 0, 0, 0]], "relaxed_in": "r²SCAN", "starting_structure": "a calculated one from the Alexandria database"}, "ground_state": {"method": "r²SCAN", "program": "our DFT code", "energy_above_hull_meV_per_atom": 56, "magnetic_order": "none"}, "notes_on_the_results": {"notes": ["Within 1.5 eV of the Fermi level the density of states, per eV and atom and averaged over about 0.1 eV, is highest (0.87) at +1.45 eV. Within 1.5 eV of the Fermi level it is lowest (0.24) at −1.05 eV.", "The rest of the states lies in shells that aren't named, such as most elements' outer s, or in no orbital, as between the atoms. At the Fermi level it is so large that the named shells are a poor description. Most metals' empty p shells aren't projected on, so their neighbours' counts and shares take in part of that weight."]}, "run_times": {"this_property": ["Our DFT code, r²SCAN single point with density of states (9 atoms, 7×7×7 k-mesh, 12×12×12 k-mesh for the density of states): 21 s on 16 vCPUs (AMD EPYC)."]}}